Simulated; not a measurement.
{"series": "Wet etching by HF, with 2 further water molecules: SiF₃ bound to SiH₃ through a bridge", "what_changes": "the bridge", "about": "These values are gathered from the members' own records, and the series may have further members that aren't given here. A pair of members is compared in the methods that have both. The methods disagree on it if two put it in opposite orders, each by more than any stated margin, and it's otherwise too close to tell if one is within that margin. Signs are counted likewise. A percentage is null where the mean size is within the margin. Agreement between methods doesn't show that they're right.", "quantities": [{"quantity": "the free-energy barrier at 25 °C, in kJ/mol, as the largest rise from the separate reactants, their complex or an intermediate", "methods_and_checks": ["Each cluster is a free molecule, whose name gives the bond that breaks after a dash, or as atoms 1 and 2 of its SMILES, and one step's rate isn't a film's etch rate. The functionals' values are def2-TZVPD single points by PySCF 2.15.1, in SMD water unless another continuum is named, on B3LYP-D4's structures, which a learned potential proposed, and with B3LYP-D4's vibrations. Any CCSD(T) is Psi4 1.11's DLPNO, with MP2's correction to the basis limit and ωB97M-V's solvation. The separate reactants are the cluster alone, and the etchant with its waters, each at 1 mol/L but for water, which is pure. Every method's barrier is along the path whose top is the lowest found by ωB97M-V, though it may start from a minimum beside that path, and every method's highest free energy is on that same path, which needn't be the lowest by the other methods. These calculations missed their check against measurements. ωB97M-V's barriers are 13 kJ/mol (17%) off on average for molecules in water, and order 49 of 53 clearly different pairs rightly, but its differences are about as far off as the measured ones are large. Against films' etch rates it's 27 kJ/mol (30%) off for Si, Ge and their compounds, and 44 (54%) too low for metals' oxides. It orders only 24 of 35 clear pairs of films rightly, and wrongly makes nitride faster than silica in dilute HF, and Ge slower than Si in H₂O₂."], "members": [{"member": "SiF₃–OSiH₃", "note": "Associative.", "ωB97M-V": 42.5, "PBE0-D3(BJ)": 53.2, "r²SCAN-D4": 37.2, "LC-ωPBE-D3(BJ)": 49.5, "CCSD(T)": 58.5, "ωB97M-V in C-PCM": 59.1}, {"member": "SiF₃–NHSiH₃", "note": "Associative. Its record lists a doubt.", "ωB97M-V": 45.8, "PBE0-D3(BJ)": 41.8, "r²SCAN-D4": 41.5, "LC-ωPBE-D3(BJ)": 48.1, "CCSD(T)": 43.7, "ωB97M-V in C-PCM": 46.5}, {"member": "SiF₃–N(SiH₃)₂", "note": "Associative.", "ωB97M-V": 32.2, "PBE0-D3(BJ)": 36.2, "r²SCAN-D4": 26.1, "LC-ωPBE-D3(BJ)": 35.1, "CCSD(T)": 45.3, "ωB97M-V in C-PCM": 42.7}], "agreement": {"margin": 4.0, "all methods": {"on_each_member's_sign": {"agree": 3, "disagree": 0}, "on_each_pair's_order": {"agree": 1, "disagree": 1, "too_close_to_tell": 1}}, "PBE0-D3(BJ) against ωB97M-V": {"on_each_member's_sign": {"agree": 3, "disagree": 0}, "on_each_pair's_order": {"agree": 2, "disagree": 0, "too_close_to_tell": 1}, "mean_difference": 3.57, "mean_absolute_difference_as_percent_of_the_mean_size": 15.5, "mean_absolute_difference_in_changes_between_members_as_percent_of_their_mean_size": 108.1}, "r²SCAN-D4 against ωB97M-V": {"on_each_member's_sign": {"agree": 3, "disagree": 0}, "on_each_pair's_order": {"agree": 2, "disagree": 0, "too_close_to_tell": 1}, "mean_difference": -5.23, "mean_absolute_difference_as_percent_of_the_mean_size": 13.0, "mean_absolute_difference_in_changes_between_members_as_percent_of_their_mean_size": 13.2}, "LC-ωPBE-D3(BJ) against ωB97M-V": {"on_each_member's_sign": {"agree": 3, "disagree": 0}, "on_each_pair's_order": {"agree": 2, "disagree": 0, "too_close_to_tell": 1}, "mean_difference": 4.07, "mean_absolute_difference_as_percent_of_the_mean_size": 10.1, "mean_absolute_difference_in_changes_between_members_as_percent_of_their_mean_size": 34.6}, "CCSD(T) against ωB97M-V": {"on_each_member's_sign": {"agree": 3, "disagree": 0}, "on_each_pair's_order": {"agree": 1, "disagree": 0, "too_close_to_tell": 2}, "mean_difference": 9.0, "mean_absolute_difference_as_percent_of_the_mean_size": 25.9, "mean_absolute_difference_in_changes_between_members_as_percent_of_their_mean_size": 133.1}, "ωB97M-V in C-PCM against ωB97M-V": {"on_each_member's_sign": {"agree": 3, "disagree": 0}, "on_each_pair's_order": {"agree": 1, "disagree": 0, "too_close_to_tell": 2}, "mean_difference": 9.27, "mean_absolute_difference_as_percent_of_the_mean_size": 23.1, "mean_absolute_difference_in_changes_between_members_as_percent_of_their_mean_size": 116.9}}}, {"quantity": "the path's highest free energy above the separate reactants at 25 °C, in kJ/mol", "methods_and_checks": ["Each cluster is a free molecule, whose name gives the bond that breaks after a dash, or as atoms 1 and 2 of its SMILES, and one step's rate isn't a film's etch rate. The functionals' values are def2-TZVPD single points by PySCF 2.15.1, in SMD water unless another continuum is named, on B3LYP-D4's structures, which a learned potential proposed, and with B3LYP-D4's vibrations. Any CCSD(T) is Psi4 1.11's DLPNO, with MP2's correction to the basis limit and ωB97M-V's solvation. The separate reactants are the cluster alone, and the etchant with its waters, each at 1 mol/L but for water, which is pure. Every method's barrier is along the path whose top is the lowest found by ωB97M-V, though it may start from a minimum beside that path, and every method's highest free energy is on that same path, which needn't be the lowest by the other methods. These calculations missed their check against measurements. ωB97M-V's barriers are 13 kJ/mol (17%) off on average for molecules in water, and order 49 of 53 clearly different pairs rightly, but its differences are about as far off as the measured ones are large. Against films' etch rates it's 27 kJ/mol (30%) off for Si, Ge and their compounds, and 44 (54%) too low for metals' oxides. It orders only 24 of 35 clear pairs of films rightly, and wrongly makes nitride faster than silica in dilute HF, and Ge slower than Si in H₂O₂."], "members": [{"member": "SiF₃–OSiH₃", "ωB97M-V": 42.5, "PBE0-D3(BJ)": 53.2, "r²SCAN-D4": 37.2, "LC-ωPBE-D3(BJ)": 49.5, "CCSD(T)": 58.5, "ωB97M-V in C-PCM": 59.1}, {"member": "SiF₃–NHSiH₃", "ωB97M-V": 29.8, "PBE0-D3(BJ)": 33.8, "r²SCAN-D4": 22.9, "LC-ωPBE-D3(BJ)": 34.6, "CCSD(T)": 40.8, "ωB97M-V in C-PCM": 38.5}, {"member": "SiF₃–N(SiH₃)₂", "ωB97M-V": 32.2, "PBE0-D3(BJ)": 36.2, "r²SCAN-D4": 26.1, "LC-ωPBE-D3(BJ)": 35.1, "CCSD(T)": 45.3, "ωB97M-V in C-PCM": 42.7}], "agreement": {"margin": 4.0, "all methods": {"on_each_member's_sign": {"agree": 3, "disagree": 0}, "on_each_pair's_order": {"agree": 2, "disagree": 0, "too_close_to_tell": 1}}, "PBE0-D3(BJ) against ωB97M-V": {"on_each_member's_sign": {"agree": 3, "disagree": 0}, "on_each_pair's_order": {"agree": 2, "disagree": 0, "too_close_to_tell": 1}, "mean_difference": 6.23, "mean_absolute_difference_as_percent_of_the_mean_size": 17.9, "mean_absolute_difference_in_changes_between_members_as_percent_of_their_mean_size": 52.8}, "r²SCAN-D4 against ωB97M-V": {"on_each_member's_sign": {"agree": 3, "disagree": 0}, "on_each_pair's_order": {"agree": 2, "disagree": 0, "too_close_to_tell": 1}, "mean_difference": -6.1, "mean_absolute_difference_as_percent_of_the_mean_size": 17.5, "mean_absolute_difference_in_changes_between_members_as_percent_of_their_mean_size": 12.6}, "LC-ωPBE-D3(BJ) against ωB97M-V": {"on_each_member's_sign": {"agree": 3, "disagree": 0}, "on_each_pair's_order": {"agree": 2, "disagree": 0, "too_close_to_tell": 1}, "mean_difference": 4.9, "mean_absolute_difference_as_percent_of_the_mean_size": 14.1, "mean_absolute_difference_in_changes_between_members_as_percent_of_their_mean_size": 32.3}, "CCSD(T) against ωB97M-V": {"on_each_member's_sign": {"agree": 3, "disagree": 0}, "on_each_pair's_order": {"agree": 2, "disagree": 0, "too_close_to_tell": 1}, "mean_difference": 13.4, "mean_absolute_difference_as_percent_of_the_mean_size": 38.4, "mean_absolute_difference_in_changes_between_members_as_percent_of_their_mean_size": 39.4}, "ωB97M-V in C-PCM against ωB97M-V": {"on_each_member's_sign": {"agree": 3, "disagree": 0}, "on_each_pair's_order": {"agree": 2, "disagree": 0, "too_close_to_tell": 1}, "mean_difference": 11.9, "mean_absolute_difference_as_percent_of_the_mean_size": 34.3, "mean_absolute_difference_in_changes_between_members_as_percent_of_their_mean_size": 62.2}}}, {"quantity": "the free energy of the whole reaction with the neutral reagent, between separate molecules with no explicit water at 25 °C, in kJ/mol", "methods_and_checks": ["Each cluster is a free molecule, whose name gives the bond that breaks after a dash, or as atoms 1 and 2 of its SMILES, and one step's rate isn't a film's etch rate. The functionals' values are def2-TZVPD single points by PySCF 2.15.1, in SMD water unless another continuum is named, on B3LYP-D4's structures, which a learned potential proposed, and with B3LYP-D4's vibrations. Any CCSD(T) is Psi4 1.11's DLPNO, with MP2's correction to the basis limit and ωB97M-V's solvation. The separate reactants are the cluster alone, and the etchant with its waters, each at 1 mol/L but for water, which is pure.", "Against eight measured equilibria, ωB97M-V's net reactions are 28 kJ/mol (109%) too favourable for the four in which HF replaces a borate's OH, and 6 (47%) off on average for the rest.", "Against the NBS tables (Wagman et al., J. Phys. Chem. Ref. Data 11, Suppl. 2, 1982), ωB97M-V in SMD hydrates a lone HF 14 kJ/mol (43%) too weakly, and a water 4 kJ/mol (16%) too strongly, which by itself makes the side with HF too high."], "members": [{"member": "SiF₃–OSiH₃", "ωB97M-V": -10.3, "PBE0-D3(BJ)": -9.0, "r²SCAN-D4": -14.7, "LC-ωPBE-D3(BJ)": -5.9, "CCSD(T)": -10.4, "ωB97M-V in C-PCM": -7.1}, {"member": "SiF₃–NHSiH₃", "ωB97M-V": -42.2, "PBE0-D3(BJ)": -39.2, "r²SCAN-D4": -49.1, "LC-ωPBE-D3(BJ)": -36.0, "CCSD(T)": -45.0, "ωB97M-V in C-PCM": -45.2}, {"member": "SiF₃–N(SiH₃)₂", "ωB97M-V": -50.0, "PBE0-D3(BJ)": -47.3, "r²SCAN-D4": -57.0, "LC-ωPBE-D3(BJ)": -43.2, "CCSD(T)": -53.4, "ωB97M-V in C-PCM": -51.4}], "agreement": {"margin": 4.0, "all methods": {"on_each_member's_sign": {"agree": 3, "disagree": 0}, "on_each_pair's_order": {"agree": 3, "disagree": 0}}, "PBE0-D3(BJ) against ωB97M-V": {"on_each_member's_sign": {"agree": 3, "disagree": 0}, "on_each_pair's_order": {"agree": 3, "disagree": 0}, "mean_difference": 2.33, "mean_absolute_difference_as_percent_of_the_mean_size": 6.8, "mean_absolute_difference_in_changes_between_members_as_percent_of_their_mean_size": 4.3}, "r²SCAN-D4 against ωB97M-V": {"on_each_member's_sign": {"agree": 3, "disagree": 0}, "on_each_pair's_order": {"agree": 3, "disagree": 0}, "mean_difference": -6.1, "mean_absolute_difference_as_percent_of_the_mean_size": 17.9, "mean_absolute_difference_in_changes_between_members_as_percent_of_their_mean_size": 6.5}, "LC-ωPBE-D3(BJ) against ωB97M-V": {"on_each_member's_sign": {"agree": 3, "disagree": 0}, "on_each_pair's_order": {"agree": 3, "disagree": 0}, "mean_difference": 5.8, "mean_absolute_difference_as_percent_of_the_mean_size": 17.0, "mean_absolute_difference_in_changes_between_members_as_percent_of_their_mean_size": 6.0}, "CCSD(T) against ωB97M-V": {"on_each_member's_sign": {"agree": 3, "disagree": 0}, "on_each_pair's_order": {"agree": 3, "disagree": 0}, "mean_difference": -2.1, "mean_absolute_difference_as_percent_of_the_mean_size": 6.1, "mean_absolute_difference_in_changes_between_members_as_percent_of_their_mean_size": 8.3}, "ωB97M-V in C-PCM against ωB97M-V": {"on_each_member's_sign": {"agree": 3, "disagree": 0}, "on_each_pair's_order": {"agree": 3, "disagree": 0}, "mean_difference": -0.4, "mean_absolute_difference_as_percent_of_the_mean_size": 7.4, "mean_absolute_difference_in_changes_between_members_as_percent_of_their_mean_size": 15.6}}}]}